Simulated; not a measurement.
{"series": "Sharp joins with ScAl(110)", "what_changes": "the other conductor, and with it the match of the lattices", "about": "These values are gathered from the members' own records, and the series may have further members that aren't given here. A pair of members is compared in the methods that have both. The methods disagree on it if two put it in opposite orders, each by more than any stated margin, and it's otherwise too close to tell if one is within that margin. Signs are counted likewise. A percentage is null where the mean size is within the margin. Agreement between methods doesn't show that they're right.", "quantities": [{"quantity": "the specific resistance at 300 K, in fΩ m²", "methods_and_checks": ["Landauer transmission at zero bias between perfect leads, by plane-wave DFT, with every method on one structure. The value is 1/G − (1/G₁ + 1/G₂)/2, where G₁ and G₂ are the ballistic conductances of the two leads alone. This method missed its lab check. On sharp joins of 27 pairs of elemental metals, the main method differed from the resistances measured in cold, mostly sputtered multilayers by a factor of 1.8 on average, with 16 too high, and several off by over threefold. A magnet counted by a quarter of the sum of its two spins' resistances. Without the 4 pairs that mix most in those samples the mean factor was 1.6. Where two pairs' measurements differ by over 75%, it ordered them rightly 83% of the time. Through a layer of h-BN it was many orders of magnitude under the one measurement, whose transferred sheet may not have been in clean contact. We found no usable measurement for a conducting liner, a residue or a compound's join."], "members": [{"member": "Cu(111)", "note": "20:7 cells of Cu:ScAl, with their closest rows 6° apart and strains of up to 0.9%. Other forms, in r²SCAN: 2.76 (0.00 J/m² higher).", "r²SCAN": 2.77, "PBEsol": 2.72, "LAK": 2.89}, {"member": "Mo(110)", "note": "9:4 cells of Mo:ScAl, with their closest rows 19° apart and strains of up to 0.4%.", "r²SCAN": 3.25, "PBEsol": 3.17, "LAK": 3.47}, {"member": "Ru(0001)", "note": "10:4 cells of Ru:ScAl, with their closest rows 6° apart and strains of up to 0.9%.", "r²SCAN": 2.77, "PBEsol": 2.73, "LAK": 2.88}], "agreement": {"margin": 0.02, "all methods": {"on_each_member's_sign": {"agree": 3, "disagree": 0}, "on_each_pair's_order": {"agree": 2, "disagree": 0, "too_close_to_tell": 1}}, "PBEsol against r²SCAN": {"on_each_member's_sign": {"agree": 3, "disagree": 0}, "on_each_pair's_order": {"agree": 2, "disagree": 0, "too_close_to_tell": 1}, "mean_difference": -0.0567, "mean_absolute_difference_as_percent_of_the_mean_size": 1.9, "mean_absolute_difference_in_changes_between_members_as_percent_of_their_mean_size": 8.3}, "LAK against r²SCAN": {"on_each_member's_sign": {"agree": 3, "disagree": 0}, "on_each_pair's_order": {"agree": 2, "disagree": 0, "too_close_to_tell": 1}, "mean_difference": 0.15, "mean_absolute_difference_as_percent_of_the_mean_size": 5.1, "mean_absolute_difference_in_changes_between_members_as_percent_of_their_mean_size": 22.9}}}, {"quantity": "the work of adhesion (the least, where several interfaces were parted), in J/m²", "methods_and_checks": ["Plane-wave DFT, at 0 K, with the other methods as single points. Works of adhesion missed our lab check, on 12 similar pairs, nearly all with Cu. Clean cells at 0 K differed from the measurements, most of which were made hot, by 99% of their size on average (10 too high)."], "members": [{"member": "Cu(111)", "note": "20:7 cells of Cu:ScAl, with their closest rows 6° apart and strains of up to 0.9%.", "r²SCAN": 2.66, "PBEsol": 2.83, "RPBE": 2.07}, {"member": "Mo(110)", "note": "9:4 cells of Mo:ScAl, with their closest rows 19° apart and strains of up to 0.4%.", "r²SCAN": 3.53, "PBEsol": 3.72, "RPBE": 3.03}, {"member": "Ru(0001)", "note": "10:4 cells of Ru:ScAl, with their closest rows 6° apart and strains of up to 0.9%.", "r²SCAN": 4.12, "PBEsol": 4.32, "RPBE": 3.5}], "agreement": {"margin": 0.05, "all methods": {"on_each_member's_sign": {"agree": 3, "disagree": 0}, "on_each_pair's_order": {"agree": 3, "disagree": 0}}, "PBEsol against r²SCAN": {"on_each_member's_sign": {"agree": 3, "disagree": 0}, "on_each_pair's_order": {"agree": 3, "disagree": 0}, "mean_difference": 0.187, "mean_absolute_difference_as_percent_of_the_mean_size": 5.4, "mean_absolute_difference_in_changes_between_members_as_percent_of_their_mean_size": 2.1}, "RPBE against r²SCAN": {"on_each_member's_sign": {"agree": 3, "disagree": 0}, "on_each_pair's_order": {"agree": 3, "disagree": 0}, "mean_difference": -0.57, "mean_absolute_difference_as_percent_of_the_mean_size": 16.6, "mean_absolute_difference_in_changes_between_members_as_percent_of_their_mean_size": 8.2}}}]}